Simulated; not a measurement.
{"molecule": "Zr(NH2)2", "what": "How diamidozirconium ionises, takes up an electron and breaks into ions, in the gas", "formula": "H4N2Zr", "ligands": {"NH2": "amido"}, "about": "Each species is calculated as one molecule in vacuum, in its lowest form found. Molecules are chosen to fill series, and some have never been made.", "series": ["The ions of M(NH2)2, in the gas", "The ions of Zr(NH2)X, in the gas", "The ions of ZrX2, in the gas", "The ions of ZrCp₂₋ₙ(NH2)ₙ, in the gas", "The ions of ZrF₂₋ₙ(NH2)ₙ, in the gas", "The ions of ZrClₙ(NH2)2, in the gas", "The ions of ZrCl₂₋ₙ(NH2)ₙ, in the gas", "The ions of Zr(NH2)ₙ, in the gas", "The ions of Zr(NH2)2(NMe2)ₙ, in the gas", "The ions of Zr(NH2)₂₋ₙ(NMe2)ₙ, in the gas", "Ions by the loss of NH2 from M(NH2)2, in the gas", "Ions by the loss of NH2 from Zr(NH2)X, in the gas", "Ions by the loss of X from Zr(NH2)X, in the gas", "Ions by the loss of X from ZrX2, in the gas", "Ions by the loss of NH2 from ZrClₙ(NH2)2, in the gas", "Ions by the loss of NH2 from Zr(NH2)ₙ, in the gas", "Ions by the loss of NH2 from Zr(NH2)2(NMe2)ₙ, in the gas"], "method": {"program": "PySCF 2.15.1, with density fitting. Our own code converges most of its orbitals, by direct minimisation, moves the atoms, and does some of its sums in a faster order.", "structures": "Relaxed in ωB97X-D3(BJ) and def2-TZVP (def2-SVP on C and H past 12 atoms), with core potentials beyond Kr, and with diffuse s and p functions for an anion. Differences of its forces gave the harmonic vibrations. Hirshfeld's charges and spins rest on spherical, spin-restricted Hartree–Fock atoms in their ground configurations, with fractional fillings.", "search": "A neutral's shapes, conformers and spins were searched with the learned potential OrbMol-v2, and then with DFT. Each ion was relaxed in its likely spins, first in def2-SVP, from the neutral's structure, from forms that the potential proposed and, with up to 8 atoms, from stretched and bent ones. It's the lowest form that any start reached, even if its bonds changed. Other isomers weren't searched for, and may lie lower.", "energies": "Differences of single points on those structures, with all electrons and scalar relativity (X2C), in x2c-TZVPPall with diffuse s, p and d functions (on H, x2c-TZVPall with a diffuse s). Each electronic state is the lowest found in ωB97X-D3(BJ), and the other methods start from it. Open shells are unrestricted, and so is a singlet where that was found to lower it. The main method is ωB97M-V, whose VV10 term is added after convergence, and B2GP-PLYP is a double hybrid. Each species has the spin that is lowest in ωB97M-V, unless all three other functionals put another lower. PBE0, and r²SCAN more so, tend to spread a hole or an extra electron too widely, which makes such ions too stable. An anion counts only if it holds its electron, in ωB97M-V and at its own structure, since the energy of one that doesn't depends on the basis.", "CCSD(T)": "On BHandHLYP's determinant of the same state, in x2c-QZVPPall with diffuse s to f functions (on H, x2c-TZVPPall with diffuse s and p). The empty orbitals are cut to the natural ones with fillings over about 10⁻⁴, and MP2 adds the rest. The valence is correlated, with the outer core of groups 1 to 12 and the filled d shell of groups 13 and 14. It isn't extrapolated to a complete basis.", "shared_terms": "Every method's value includes the same spin–orbit shift, from two-component X2C with Boettger's screening, in a split-valence basis, with 30% exact and 70% non-collinear Slater exchange, whose spin part is scaled where a transition metal's spin would otherwise change. In tests that scaling itself lowered a state by up to 0.14 eV (2% of an ionisation energy), and which states had it isn't recorded. The shift can also miss much of a degenerate level's lowering, which matters most in small radicals of heavy metals. Adiabatic values and thresholds are for 0 K, with the same unscaled zero-point energies. Vertical ones have none. An affinity is positive where the anion lies below the neutral.", "neutrals_whose_search_was_refined_in_PBE0-D3(BJ)_in_dft": ["NH2"]}, "checks_against_measurements": ["On 24 measured vertical ionisation energies of transition metals' compounds (d⁰ and d¹⁰ halides and oxides, metallocenes and two carbonyls), ωB97M-V is off by a mean of 0.22 eV (2.3%), which passes the limit of 5% that was set beforehand, as do its trends. It had no case like this one, so this counts as unchecked.", "On 23 measured adiabatic ionisation energies of transition metals' compounds (small oxides, carbonyls, Cp compounds and three monofluorides), ωB97M-V is off by a mean of 0.22 eV (2.9%), which passes the limit of 5% that was set beforehand, as do its trends. It had no case like this one, so this counts as unchecked.", "On 36 measured adiabatic electron affinities of transition metals' compounds (mostly oxides and carbonyls, with only two halides), ωB97M-V is off by a mean of 0.20 eV (9.8%), which passes the limit of 12% that was set beforehand, as do its trends. It had no case like this one, so this counts as unchecked.", "On 14 measured vertical detachment energies (two thirds of them of metal halides' closed-shell anions), ωB97M-V is off by a mean of 0.13 eV (2.7%), but that is too few to judge. It gave no value for 1 more. Its mean signed error is -2.0%, and its largest is 0.22 eV. Its differences between related molecules are 17% off, and 5 of the 5 that are clearly not zero have the right sign. The other methods' mean errors are PBE0-D3(BJ) 11.1% on 14, r²SCAN-D4 15.0% on 14, B2GP-PLYP-D3(BJ) 5.4% on 14, CCSD(T) 1.2% on 14.", "On 16 measured thresholds of dissociative ionisation (of halomethanes, three hydrides and three carbonyls), ωB97M-V is off by a mean of 0.25 eV (2.1%), which passes the limit of 3% that was set beforehand, as do its trends. It had no case like this one, so this counts as unchecked.", "Vertical affinities and the other thresholds have no check of their own."], "check_of_the_search": "120 of these molecules, of up to 25 atoms, were drawn at random and calculated again from other starts, with twice the search. Of 63 main-group ones, 59 kept their ionisation energies and adiabatic affinity within 0.05 eV (about 0.5% of an ionisation energy), and in 1 a value changed by over 0.2 eV or only one search found the ion. Of 57 with a transition metal, 54 kept their ionisation energies and adiabatic affinity within 0.05 eV (about 0.5% of an ionisation energy), and in none a value changed by over 0.2 eV or only one search found the ion.", "check_in_a_second_code": "Psi4 1.11 repeated ωB97M-V's single points for 56 small molecules drawn at random, from its own first guess and with no search for the electronic state. Of 99 adiabatic ionisation energies and affinities, 88 agree within 0.02 eV (about 0.2% of an ionisation energy, or 1% of an affinity), and 9 differ by over 0.1 eV. In 8 of those Psi4's total energies are the higher, as they would be if it stopped in a higher state. The median difference is 0.3 meV. ", "doubts": ["Some of these results are doubtful; see the notes after them."], "ionisation": {"vertical_ionisation_energy": {"eV": {"ωB97M-V": 6.07, "PBE0-D3(BJ)": 6.08, "r²SCAN-D4": 6.1, "B2GP-PLYP-D3(BJ)": 6.09, "CCSD(T)": 6.26}, "agreement": "They agree on its sign, and span 0.19 eV (3% of ωB97M-V's).", "of_which_eV": {"spin–orbit": 0.02}}, "adiabatic_ionisation_energy": {"eV": {"ωB97M-V": 5.98, "PBE0-D3(BJ)": 5.92, "r²SCAN-D4": 5.92, "B2GP-PLYP-D3(BJ)": 5.92, "CCSD(T)": 6.04}, "agreement": "They agree on its sign, and span 0.12 eV (2% of ωB97M-V's).", "of_which_eV": {"zero-point": 0.03, "spin–orbit": 0.02}}, "the_ion's_relaxation_from_the_neutral's_structure_in_ωB97M-V_eV": -0.11, "the_orbital_that_is_emptied_in_ωB97M-V": {"percent_on": {"Zr 5s": 50, "Zr 4d": 46}, "rms_radius_Å": 1.8, "note": "One of the two states is a broken-symmetry singlet, which can make this orbital too local.", "without_that_electron_it_is_a": "doublet"}}, "attachment": {"vertical_electron_affinity": {"eV": {"ωB97M-V": 0.36, "PBE0-D3(BJ)": 0.37, "r²SCAN-D4": 0.33, "B2GP-PLYP-D3(BJ)": 0.37, "CCSD(T)": 0.49}, "agreement": "They agree on its sign, and span 0.16 eV (44% of ωB97M-V's).", "of_which_eV": {"spin–orbit": -0.02}}, "adiabatic_electron_affinity": {"eV": {"ωB97M-V": 0.49, "PBE0-D3(BJ)": 0.45, "r²SCAN-D4": 0.4, "B2GP-PLYP-D3(BJ)": 0.51, "CCSD(T)": 0.62}, "agreement": "They agree on its sign, and span 0.22 eV (45% of ωB97M-V's).", "of_which_eV": {"zero-point": 0.05, "spin–orbit": -0.02}}, "anion's_vertical_detachment_energy": {"eV": {"ωB97M-V": 0.59, "PBE0-D3(BJ)": 0.45, "r²SCAN-D4": 0.38, "B2GP-PLYP-D3(BJ)": 0.52, "CCSD(T)": 0.71}, "agreement": "They agree on its sign, and span 0.33 eV (56% of ωB97M-V's).", "of_which_eV": {"spin–orbit": 0.0}}, "the_ion's_relaxation_from_the_neutral's_structure_in_ωB97M-V_eV": -0.09, "the_extra_electron's_orbital_in_the_relaxed_anion_in_ωB97M-V": {"percent_on": {"Zr 5s": 64, "Zr 4d": 18, "beyond the free atoms' filled and partly filled shells": 14}, "rms_radius_Å": 2.8, "without_that_electron_it_is_a": "triplet"}}, "breaking": {"a_threshold_is": "The least energy that an electron has to bring, for two parts at rest in their lowest forms. An ion can appear later than that, since no barrier or rate of breaking is calculated, and attachment happens only at the molecule's resonances, which aren't calculated either. A negative threshold means that the step gives out energy. To break a bond into neutrals or an ion pair, an electron usually has to excite the molecule first, which can take several eV more than the energy given. Only the breaks that are listed were calculated, and another, such as one within a ligand or the loss of H2 or HX, may need less.", "breaks": [{"parts": [{"species": "Zr(NH2)", "name": "amidozirconium", "spins": {"Zr(NH2)": "doublet", "Zr(NH2)⁺": "triplet", "Zr(NH2)⁻": "triplet"}, "in_ωB97M-V_eV": {"adiabatic ionisation energy": 6.07, "adiabatic electron affinity": 0.43}}, {"species": "NH2", "name": "amino radical", "spins": {"NH2": "doublet", "NH2⁺": "triplet", "NH2⁻": "singlet"}, "in_ωB97M-V_eV": {"adiabatic ionisation energy": 11.11, "adiabatic electron affinity": 0.67}}], "thresholds": [{"bond dissociation energy at 0 K": "Zr(NH2)2 → Zr(NH2) + NH2", "eV": {"ωB97M-V": 4.24, "PBE0-D3(BJ)": 4.32, "r²SCAN-D4": 4.27, "B2GP-PLYP-D3(BJ)": 4.27, "CCSD(T)": 4.2}, "agreement": "They agree on its sign, and span 0.12 eV (3% of ωB97M-V's).", "of_which_eV": {"zero-point": -0.16, "spin–orbit": -0.02}}, {"dissociative ionisation": "e⁻ + Zr(NH2)2 → Zr(NH2)⁺ + NH2 + 2 e⁻", "eV": {"ωB97M-V": 10.31, "PBE0-D3(BJ)": 10.21, "r²SCAN-D4": 10.15, "B2GP-PLYP-D3(BJ)": 10.27, "CCSD(T)": 10.43}, "agreement": "They agree on its sign, and span 0.28 eV (3% of ωB97M-V's).", "of_which_eV": {"zero-point": -0.15, "spin–orbit": 0.01}, "dissociation_energy_of_Zr(NH2)2⁺_into_these_in_ωB97M-V_eV": 4.33}, {"dissociative ionisation": "e⁻ + Zr(NH2)2 → Zr(NH2) + NH2⁺ + 2 e⁻", "eV": {"ωB97M-V": 15.35, "PBE0-D3(BJ)": 15.42, "r²SCAN-D4": 15.36, "B2GP-PLYP-D3(BJ)": 15.35, "CCSD(T)": 15.32}, "agreement": "They agree on its sign, and span 0.10 eV (1% of ωB97M-V's).", "of_which_eV": {"zero-point": -0.22, "spin–orbit": -0.02}, "dissociation_energy_of_Zr(NH2)2⁺_into_these_in_ωB97M-V_eV": 9.37}, {"dissociative attachment": "e⁻ + Zr(NH2)2 → Zr(NH2)⁻ + NH2", "eV": {"ωB97M-V": 3.81, "PBE0-D3(BJ)": 3.75, "r²SCAN-D4": 3.7, "B2GP-PLYP-D3(BJ)": 3.87, "CCSD(T)": 3.75}, "agreement": "They agree on its sign, and span 0.17 eV (4% of ωB97M-V's).", "of_which_eV": {"zero-point": -0.18, "spin–orbit": 0.02}, "dissociation_energy_of_Zr(NH2)2⁻_into_these_in_ωB97M-V_eV": 4.3}, {"dissociative attachment": "e⁻ + Zr(NH2)2 → Zr(NH2) + NH2⁻", "eV": {"ωB97M-V": 3.57, "PBE0-D3(BJ)": 3.78, "r²SCAN-D4": 3.74, "B2GP-PLYP-D3(BJ)": 3.62, "CCSD(T)": 3.47}, "agreement": "They agree on its sign, and span 0.31 eV (9% of ωB97M-V's).", "of_which_eV": {"zero-point": -0.17, "spin–orbit": -0.02}, "dissociation_energy_of_Zr(NH2)2⁻_into_these_in_ωB97M-V_eV": 4.06}, {"ion pair": "e⁻ + Zr(NH2)2 → Zr(NH2)⁺ + NH2⁻ + e⁻", "eV": {"ωB97M-V": 9.64, "PBE0-D3(BJ)": 9.67, "r²SCAN-D4": 9.62, "B2GP-PLYP-D3(BJ)": 9.63, "CCSD(T)": 9.7}, "agreement": "They agree on its sign, and span 0.08 eV (1% of ωB97M-V's).", "of_which_eV": {"zero-point": -0.16, "spin–orbit": 0.01}}]}], "notes": ["In ωB97M-V the lowest dissociative ionisation here is e⁻ + Zr(NH2)2 → Zr(NH2)⁺ + NH2 + 2 e⁻, at 10.31 eV. It's the lowest in the other methods too.", "In ωB97M-V the lowest dissociative attachment here is e⁻ + Zr(NH2)2 → Zr(NH2) + NH2⁻, at 3.57 eV. Another is lower in PBE0-D3(BJ) and r²SCAN-D4."]}, "structures": [{"species": "Zr(NH2)2", "spin": "singlet", "⟨S²⟩_in_ωB97M-V": 0.58, "spins_relaxed": ["singlet", "triplet"], "electronic_energies_of_other_low_spins_over_this_one_eV": {"triplet": {"ωB97M-V": 0.08, "PBE0-D3(BJ)": -0.04, "r²SCAN-D4": -0.05, "B2GP-PLYP-D3(BJ)": 0.0}}, "starts_relaxed": {"by the learned potential": 66, "by DFT": 10}, "in_ωB97X-D3(BJ)": {"parts": [{"part": "Zr", "count": 1, "Hirshfeld_charge_e": 0.36, "Hirshfeld_spin": -0.02}, {"part": "NH2", "count": 2, "distances_Å": {"Zr–N": 2.014}, "Hirshfeld_charge_e": -0.18, "Hirshfeld_spin": 0.01}], "angles_degrees": {"N–Zr–N": [125]}, "zero_point_energy_eV": 1.309, "harmonic_wavenumbers_cm⁻¹": "130 162 257 383 455 494 497 652 655 1550 1552 3516 3517 3646 3646", "atoms_Å": "Zr 0.000 0.000 0.000; N 1.688 -0.193 1.080; H 2.049 0.320 1.872; H 2.356 -0.923 0.842; N -1.439 1.370 0.327; H -2.263 1.389 -0.270; H -1.528 2.107 1.012"}}, {"species": "Zr(NH2)2⁺", "spin": "doublet", "⟨S²⟩_in_ωB97M-V": 0.75, "starts_relaxed": {"by the learned potential": 22, "by DFT": 5}, "in_ωB97X-D3(BJ)": {"parts": [{"part": "Zr", "count": 1, "Hirshfeld_charge_e": 1.05, "Hirshfeld_spin": 0.97}, {"part": "NH2", "count": 2, "distances_Å": {"Zr–N": 1.96}, "Hirshfeld_charge_e": -0.02, "Hirshfeld_spin": 0.02}], "angles_degrees": {"N–Zr–N": [109]}, "zero_point_energy_eV": 1.335, "harmonic_wavenumbers_cm⁻¹": "134 151 294 445 486 610 643 714 726 1544 1550 3511 3514 3604 3605", "atoms_Å": "Zr 0.000 0.000 0.000; N 1.425 -0.174 1.335; H 1.712 0.501 2.036; H 1.951 -1.033 1.485; N -1.379 1.215 0.681; H -2.370 1.110 0.475; H -1.272 1.972 1.349"}}, {"species": "Zr(NH2)2⁻", "spin": "doublet", "⟨S²⟩_in_ωB97M-V": 0.77, "spins_relaxed": ["doublet", "quartet"], "starts_relaxed": {"by the learned potential": 44, "by DFT": 12}, "in_ωB97X-D3(BJ)": {"parts": [{"part": "Zr", "count": 1, "Hirshfeld_charge_e": -0.34, "Hirshfeld_spin": 0.99}, {"part": "NH2", "count": 2, "distances_Å": {"Zr–N": 2.07}, "Hirshfeld_charge_e": -0.33, "Hirshfeld_spin": 0.01}], "angles_degrees": {"N–Zr–N": [136]}, "zero_point_energy_eV": 1.26, "harmonic_wavenumbers_cm⁻¹": "109 146 220 309 333 359 387 576 598 1532 1534 3461 3464 3651 3652", "atoms_Å": "Zr 0.000 0.000 0.000; N 1.730 -0.421 1.057; H 2.168 -0.107 1.910; H 2.326 -1.134 0.634; N -1.632 1.253 0.229; H -2.322 1.201 -0.522; H -1.951 1.931 0.905"}}], "notes_on_the_results": {"doubts": ["The methods disagree on the spin of Zr(NH2)2: the triplet is lower in PBE0-D3(BJ) and r²SCAN-D4, by up to 0.05 eV. The relaxed Zr(NH2)2 is taken as the singlet in every method.", "In ωB97M-V, Zr(NH2)2 is a mixture of spins (⟨S²⟩ is 0.58, against 0.00 for a pure singlet), and no energy is corrected for that.", "In the reference determinant of B2GP-PLYP-D3(BJ), Zr(NH2)2⁻ is a mixture of spins (⟨S²⟩ is 0.95, against 0.75 for a pure doublet), which makes B2GP-PLYP-D3(BJ) less sure.", "The methods disagree on the spin of Zr(NH2): the quartet is lower in PBE0-D3(BJ) and r²SCAN-D4, by up to 0.06 eV. The relaxed Zr(NH2) is taken as the doublet in every method.", "In the reference determinant of B2GP-PLYP-D3(BJ), Zr(NH2) is a mixture of spins (⟨S²⟩ is 0.93, against 0.75 for a pure doublet), which makes B2GP-PLYP-D3(BJ) less sure.", "In the reference determinant of B2GP-PLYP-D3(BJ), Zr(NH2)⁻ is a mixture of spins (⟨S²⟩ is 2.16, against 2.00 for a pure triplet), which makes B2GP-PLYP-D3(BJ) less sure.", "The lowest state of Zr(NH2)2⁺ at the neutral's structure differs from the neutral's by more than one electron's orbital, so a spectrum's first strong band may be another's.", "In the reference determinant of B2GP-PLYP-D3(BJ), Zr(NH2)2⁻ at the neutral's structure is a mixture of spins (⟨S²⟩ is 0.99, against 0.75 for a pure doublet), which makes B2GP-PLYP-D3(BJ) less sure."]}, "run_times": ["search over shapes, conformers and spins, with the learned potential OrbMol-v2, 2 runs (4 to 7 atoms): 12 to 53 s each on 4 vCPUs (AMD EPYC).", "ωB97X-D3(BJ) relaxations of a neutral species, with its vibrations, and its single points in four functionals and with spin–orbit coupling, and its ions at that structure, its Hartree–Fock orbitals and its dipole in small fields, in PySCF, 3 runs (3 to 7 atoms): 36 to 627 s each on 4 vCPUs (AMD EPYC, Intel Xeon).", "CCSD(T) in a quadruple-zeta basis, in PySCF, 3 runs (7 atoms): 209 to 862 s each on 8 vCPUs (AMD EPYC).", "search over the ions' shapes, conformers and spins, with the learned potential OrbMol-v2, 3 runs (3 to 7 atoms): 16 to 37 s each on 4 vCPUs (AMD EPYC).", "ωB97X-D3(BJ) relaxations of a cation, with its vibrations, and its single points in four functionals and with spin–orbit coupling, in PySCF, 3 runs (3 to 7 atoms): 22 to 471 s each on 4 vCPUs (AMD EPYC, Intel Xeon).", "ωB97X-D3(BJ) relaxations of an anion, with its vibrations, and its single points in four functionals and with spin–orbit coupling, in PySCF, 3 runs (3 to 7 atoms): 26 to 704 s each on 4 vCPUs (AMD EPYC, Intel Xeon).", "CCSD(T) in a quadruple-zeta basis, in PySCF, 6 runs (3 to 4 atoms): 9 to 284 s each on 4 vCPUs (AMD EPYC).", "a repeat of two charges' ωB97M-V single points, for the orbital between them, in PySCF, 2 runs (7 atoms): 98 to 105 s each on 4 vCPUs (Intel Xeon)."]}